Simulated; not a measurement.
{"formula": "SiP2O7", "space_group": "Pa-3", "property": "relaxed structure and ground state", "method": {"name": "BEEF-vdW", "program": "VASP 6.6.1", "in_general": "The crystal is relaxed with density functional theory in VASP, a plane-wave PAW code, using BEEF-vdW, a nonlocal van der Waals functional that was trained on molecules, solids and surfaces, with spin. DFT starts from a learned potential's guess (PET-MAD or PET-OMat) where that lies near the starting structure, and from the starting structure too where the guess goes far. A few collinear magnetic orders are tried wherever a moment survives, and the relaxation keeps the starting symmetry unless such an order lowers it. All this is at 0 K, for perfectly ordered crystals, without zero-point energy, spin–orbit coupling or a Hubbard U. VASP gives the energies, forces and stresses, and our own optimiser moves the atoms and the cell, with the stress corrected for the finite cutoff.", "caveats": ["This is the small average cell, with straight P–O–P links. The real cubic crystal has a cell 27 times as large, in which most are bent."]}, "values": {"volume_Å3_per_atom": 11.5, "density_g_per_cm3": 2.92, "formation_energy_eV_per_atom": -2.208, "band_gap_eV": 5.65, "least_direct_gap_eV": 5.65, "magnetic_order": "none"}, "structure": {"cell": {"a": 7.719}, "sites": [["Si", "4a", 0, 0, 0], ["P", "8c", 0.3804, 0.3804, 0.3804], ["O", "4b", 0.5, 0.5, 0.5], ["O", "24d", 0.0611, 0.6945, 0.3959]], "relaxed_in": "BEEF-vdW", "starting_structure": "a calculated one from the Materials Project", "before_relaxation": {"space_group": "Pa-3", "cell": {"a": 7.734}, "sites": [["Si", "4a", 0, 0, 0], ["P", "8c", 0.381, 0.381, 0.381], ["O", "4b", 0.5, 0.5, 0.5], ["O", "24d", 0.0609, 0.6952, 0.3988]]}}, "notes_on_the_results": {"notes": ["Relaxed SiP₂O₇: space group Pa-3, 40 atoms in the primitive cell, 11.50 Å³ per atom, 2.92 g/cm³", "Neighbours: Si has 6 O at 1.77 Å [SiO₆ octahedron]. P has 4 O (3 at 1.51 and 1 at 1.60 Å). O1 has 2 P at 1.60 Å (180° apart). O2 has 1 P at 1.51 Å and 1 Si at 1.77 Å (P–O–Si 157°).", "Formation energy: −2.208 eV per atom, from Si (space group Fd-3m), black P (space group Cmce; measured enthalpies start from red P or else from white P, which lies higher) and O₂ molecules.", "Magnetism: no moments survive from a start with parallel spins.", "Band gap (BEEF-vdW): 5.65 eV, direct, at Γ."]}, "run_times": {"this_calculation": ["The learned potential PET-MAD, first guess at the structure, which DFT may not use (40 atoms): 16 s on 4 vCPUs (AMD EPYC).", "VASP, BEEF-vdW single point, 2 runs (40 atoms): 75 s (3×3×3 k-mesh, spin-polarised, light settings) and 2.2 min (54 k-points) on 32 vCPUs.", "The learned potential PET-OMat, finite-difference Hessian to precondition DFT's relaxation (40 atoms): 12 s on 4 vCPUs (AMD EPYC).", "VASP, BEEF-vdW relaxation (40 atoms, 3×3×3 k-mesh, 4 steps): 3.7 min on 32 vCPUs (AMD EPYC).", "VASP, BEEF-vdW single point with band energies (40 atoms, 3×3×3 k-mesh, bands at 24 k-points): 3.5 min on 32 vCPUs (AMD EPYC).", "Together these used 5.7 vCPU-hours."]}}